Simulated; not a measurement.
{"formula": "In3GaN4", "space_group": "Cm", "property": "Seebeck coefficient against doping and temperature", "of": {"carriers": "electrons"}, "method": {"name": "Boltzmann equation at a constant relaxation time, on HSE06's bands with spin–orbit coupling, as our own script fitted them to its levels and r²SCAN's", "program": "The DFT code and BoltzTraP2 26.3.1", "known_error": "In our tests on 16 doped crystals with gaps under 1 eV in r²SCAN, it missed 66 measured coefficients by 20 μV/K in the median, and nine in ten by under 70."}, "notes": ["BoltzTraP2 interpolated the bands from 263 k-points that symmetry leaves distinct, and misses further points near the edges by about 1 meV.", "Each mass is that of one parabolic band with as many electrons and the same conductivity or Seebeck coefficient.", "The values without an axis are for grains of all orientations side by side. In so low a symmetry the axes are the conductivity's principal ones, which are found anew at each doping and temperature.", "While one sign of carrier conducts, the coefficient depends on how the relaxation time changes with energy, and not on its length. The second set of values has scattering in proportion to the density of states, which in doped crystals missed measurements by more, nearly always falling short, and sometimes had the wrong sign.", "The highest power factor is sought among the dopings of 10¹⁷ to 10²¹ per cm³ that give the coefficient the carriers' own sign, and leave the Fermi level within 0.5 eV of the gap.", "Doping only moves the Fermi level in the static crystal's bands, which is crude at 10²¹ per cm³. Phonon drag and polarons are left out, and whether the crystal can be so doped or so heated isn't calculated."], "caution": "Some of these results are doubtful; see the notes after them.", "structure": {"cell": {"a": 12.681, "b": 3.449, "c": 5.992, "beta": 117.93}, "sites": [["In", "2a", 0, 0, 0], ["In", "2a", 0.2441, 0, 0.9068], ["In", "2a", 0.4888, 0, 0.4893], ["Ga", "2a", 0.7457, 0, 0.4176], ["N", "2a", 0.1947, 0, 0.2137], ["N", "2a", 0.4337, 0, 0.0975], ["N", "2a", 0.6827, 0, 0.6624], ["N", "2a", 0.9213, 0, 0.5933]], "relaxed_in": "r²SCAN", "starting_structure": "an ordered model of a disordered alloy, made by putting other elements into a structure from the Materials Project or the Crystallography Open Database and relaxing it with the learned potential PET-OMat"}, "values": {"net_doping_per_cm3": [1e+18, 1e+19, 1e+20, 1e+21], "seebeck_coefficient_microvolt_per_K": {"300 K": [-205, -68, null, null], "600 K": [-295, -126, null, null], "900 K": [-352, -172, null, null]}, "seebeck_coefficient_with_scattering_by_density_of_states_microvolt_per_K": {"300 K": [-155, -36, null, null], "600 K": [-237, -76, null, null], "900 K": [-288, -112, null, null]}, "seebeck_coefficient_by_axis_microvolt_per_K": {"best conducting": {"300 K": [-206, -68, null, null], "600 K": [-296, -126, null, null], "900 K": [-353, -172, null, null]}, "second": {"300 K": [-205, -68, null, null], "600 K": [-295, -125, null, null], "900 K": [-351, -171, null, null]}, "third": {"300 K": [-205, -68, null, null], "600 K": [-295, -126, null, null], "900 K": [-352, -172, null, null]}}, "conductivity_over_relaxation_time_1e18_per_ohm_m_s": {"300 K": [0.26, 2.3, null, null], "600 K": [0.24, 2.1, null, null], "900 K": [0.22, 2.0, null, null]}, "conductivity_over_relaxation_time_by_axis_1e18_per_ohm_m_s": {"best conducting": {"300 K": [0.27, 2.3, null, null], "600 K": [0.24, 2.2, null, null], "900 K": [0.22, 2.1, null, null]}, "second": {"300 K": [0.26, 2.2, null, null], "600 K": [0.24, 2.1, null, null], "900 K": [0.22, 2.0, null, null]}, "third": {"300 K": [0.25, 2.2, null, null], "600 K": [0.23, 2.1, null, null], "900 K": [0.21, 1.9, null, null]}}, "undoped_seebeck_coefficient_microvolt_per_K": {"600 K": -723, "900 K": -471}, "undoped_seebeck_coefficient_with_scattering_by_density_of_states_microvolt_per_K": {"600 K": -822, "900 K": -528}, "undoped_seebeck_coefficient_by_axis_microvolt_per_K": {"best conducting": {"600 K": -677, "900 K": -494}, "second": {"600 K": -764, "900 K": -451}, "third": {"600 K": -729, "900 K": -467}}, "undoped_conductivity_over_relaxation_time_1e18_per_ohm_m_s": {"600 K": 0.00026, "900 K": 0.014}, "undoped_conductivity_over_relaxation_time_by_axis_1e18_per_ohm_m_s": {"best conducting": {"600 K": 0.00027, "900 K": 0.014}, "second": {"600 K": 0.00027, "900 K": 0.014}, "third": {"600 K": 0.00026, "900 K": 0.013}}, "undoped_carriers_of_each_sign_per_cm3": {"600 K": 1000000000000000.0, "900 K": 5.9e+16}, "fermi_level_above_the_conduction_band_bottom_eV": {"300 K": [0.02, 0.15, null, null], "600 K": [-0.04, 0.13, null, null], "900 K": [-0.12, 0.1, null, null]}, "conductivity_mass_in_electron_masses": {"300 K": [0.11, 0.13, null, null], "600 K": [0.12, 0.13, null, null], "900 K": [0.13, 0.14, null, null]}, "seebeck_mass_in_electron_masses": {"300 K": [0.1, 0.11, null, null], "600 K": [0.11, 0.11, null, null], "900 K": [0.11, 0.12, null, null]}, "highest_power_factor_over_relaxation_time_1e10_W_per_m_K2_s": {"300 K": 1.2, "600 K": 3.4, "900 K": 6.1}, "doping_at_that_power_factor_per_cm3": {"300 K": 3e+18, "600 K": 9e+18, "900 K": 2e+19}, "seebeck_coefficient_at_that_power_factor_microvolt_per_K": {"300 K": -130, "600 K": -135, "900 K": -135}, "gap_of_these_bands_eV": 1.02}, "ground_state": {"method": "r²SCAN", "program": "dft", "energy_above_hull_meV_per_atom": 47, "magnetic_order": "none"}, "notes_on_the_results": {"notes": ["The bands are r²SCAN's, corrected by a fit to HSE06's own levels at 61 k-points. Near the edges the fit misses a point that is left out of it by about 4 meV, on average.", "The bands have a gap of 1.02 eV, against a gap of 0.33 eV in r²SCAN with spin–orbit coupling.", "Within 0.3 eV of their bottom, the conduction bands have minima at Γ (one valley).", "The undoped values hang on the gap, and the coefficient above all on the assumption that electrons and holes have the same relaxation time. At 600 and 900 K they hold only for a perfect crystal, since a real one's defects can outnumber so few carriers. At 600 K the coefficient can be tens of μV/K off, since the sums count no state over 18 kT from the Fermi level. At 300 K the gap is too wide for the sums to give them.", "A null Seebeck coefficient at one doping is where the Fermi level would lie over 0.5 eV beyond the gap, which wasn't calculated.", "The remaining notes are on the crystal's structure and ground state.", "Another structure of this formula, one from the Materials Project in space group P6_3mc, lies 26 meV per atom below the crystal.", "In r²SCAN, a gap as narrow as this crystal's is often half the real one, or less."]}, "run_times": {"this_property": ["r²SCAN+SOC single point with band energies, 7 runs (8 atoms, 160 k-points): from 9 s (bands at 9 k-points) to 20 s (bands at 84 k-points) on 16 vCPUs (AMD EPYC), summing to 1.7 min.", "Gaussian-process model of a hybrid's correction to the bands, 3 runs: 2 s each on 4 vCPUs (AMD EPYC), summing to 6 s.", "HSE06+SOC single point with band energies, 2 runs (8 atoms, 48 k-points, light settings): 78 s (bands at 19 k-points) and 88 s (bands at 24 k-points) on 16 vCPUs (AMD EPYC).", "BoltzTraP2, band interpolation and Boltzmann transport (8 atoms, 12 bands, 263 irreducible k-points): 44 s on 4 vCPUs (AMD EPYC).", "BoltzTraP2, band interpolation and search for valleys (8 atoms, 12 bands, 263 irreducible k-points): 35 s on 4 vCPUs (AMD EPYC).", "Together these used 77 vCPU-minutes."]}}